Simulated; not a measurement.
{"film": "amorphous InGaZnO₄ (cooled at 270 K/ps)", "defect": "an oxygen vacancy", "method": "Plane-wave PAW DFT in VASP 6.6.1, with the potentials In_d, Ga_d_GW, Zn, O and H, at 450 eV, in a periodic amorphous cell of about 72 metal atoms, made self-consistent at the one k-point (¼, ¼, ¼). Each run begins with a rough one in PBEsol, which in a charged cell gives a BRMIX warning, as it starts from neutral atoms. Every run is a single point at a structure that r²SCAN relaxed in our DFT code, in a cell that a learned potential had quenched. A defect's structure is a minimum from a search about one site. It needn't be the lowest there, nor its charge the stable one. The cell has one defect for about 100 O, and a uniform background cancels any charge. Its O are matched to the perfect film's by the least movement, which also names any vacant site, and a distance from the defect is from the nearest of that site and its H. r²SCAN and LAK are meta-GGAs, and HSE06 is a screened hybrid. A shift is a core electron's binding energy, as XPS sees it, less its element's mean in the perfect cell. An initial-state shift has no hole, and is that of the depth of r²SCAN's 1s level, for the metals too. A shift with the hole comes from the cost in total energy of taking an electron from one atom's O 1s, In 3d, Ga 2p or Zn 2p shell and out of the cell, while the valence electrons relax, without spin, and the atoms and the other core electrons are held. That cost less the 1s level's depth is set against its mean over eight O, or two atoms of that metal, drawn at random from the perfect cell, and the difference is added to the initial-state shift. A defect's cell is aligned with the perfect one on the levels of the half of the atoms that lie furthest from the defect. The atoms described are any hydroxyl's O, the nearest metal to any H on metal and, where electrons are trapped, the nearby metal or pair of metals whose spheres gain most s electrons in r²SCAN. Beside an H, those must also match the metals that hold the electrons in our DFT code. If that leaves no O or no metal, the most changed one is added, which is that within 4 Å whose 1s level the defect moves most, up or down. In, Ga and Zn count as bonded to O within 2.65, 2.35 and 2.5 Å, and to H within 2.45, 2.2 and 2.25, and H to O within 1.3.", "film's_making": "The film is modelled by 8 cubic, periodic and stoichiometric cells of 168 atoms, with no surface and no hydrogen of their own. A learned potential cooled each from a melt, at 270 K/ps from 1,900 to 700 K, at no pressure. r²SCAN relaxed the cells to zero pressure, though a cube keeps a shear stress of about 1 GPa, and aged them: it put a vacancy (neutral, and +2) or a proton at each O, or a hydride beside each metal atom, relaxed, undid that and relaxed again, and kept any form that was over 0.04 eV lower with no O–O or metal–metal bond. A wider search can still find lower ones. A sputtered or ALD film isn't made so, and its structure may differ.", "known_errors": "An initial-state shift can have the wrong sign beside a defect: in our first 450 or so defects, r²SCAN's hole added 0.4 to 1.0 eV at a hydroxyl, and took 0.3 to 1.0 eV from a metal with trapped electrons, 0.2 ± 0.1 from a hydride's metal and 0.1 ± 0.2 from an O beside a vacancy. Beside a charged defect that was alone, with no free carriers, the shifts would be roughly 0.2 eV higher for each positive charge and lower for each negative one, which can be 100% of them, and that isn't added. The few drawn atoms leave the zero of the shifts with a hole unsure by about 0.04 eV, or 8% of a shift of 0.5 eV. In five defects' cells, a cutoff of 600 eV or four k-points moved r²SCAN's shifts by at most 0.01 eV, or 2% of their mean size. Between gases, such shifts were within about 5% of those of PySCF with all electrons, though each metal had only two or three gases. No larger cell was tried, and no second code has repeated a film.", "lab_check": "Against hydroxyls' measured O 1s shifts in eight crystalline hydroxides and oxyhydroxides, r²SCAN's were 14% (0.16 eV) off on average, mostly too small, which passes our bar of 25%. LAK's and HSE06's were 12% off. In amorphous InGaZnO₄, ZnGa₂O₄ and ZnAl₂O₄, seven separations of O 1s from a metal's line, less the same in that metal's own oxide, were 92% (0.23 eV) off in r²SCAN, which misses that bar, though the sources themselves scatter by 0.1 to 0.3 eV. The shifts of metal–metal bonds in GaSe and InSe had the right sign and were 33% too small, but are too few for a test. No shift at a vacancy or a hydride was checked.", "series": "XPS shifts: oxygen vacancies in amorphous InGaZnO₄ (cooled at 270 K/ps)", "cell": {"name": "cell 2, site 107", "atoms_with_no_defect": "In24 Ga24 Zn24 O96", "side_Å": 13.05, "film's_density_g/cm³": 5.75}, "charge": "+2", "metals_about_the_vacant_site_in_the_perfect_film": "In3Ga", "atoms_within_4_Å_of_the_defect_or_described_below,_by_their_numbers_in_this_cell,_xyz_in_Å": "the vacant site: 0.00 0.00 0.00; O 99: -1.28 1.36 0.92; In 9: -1.63 -0.73 1.26; O 133: -0.61 1.38 -1.69; In 7: 2.15 -0.18 -0.79; Ga 44: -0.95 -0.36 -2.08; O 112: -1.86 -1.31 -0.81; O 148: 2.13 0.61 1.10; O 105: 0.87 -1.00 -2.25; In 10: 0.65 1.91 1.77; O 117: -0.06 -0.39 2.80; O 155: 1.89 -2.11 -0.03; O 93: 2.16 1.78 -1.64; In 14: -1.83 2.76 -0.57; O 79: -0.93 -2.75 1.73; Ga 28: 0.70 2.26 -2.64; In 15: 2.17 -0.43 2.98; In 21: 1.18 -3.08 -1.74", "about_this_form": ["This form is a minimum in r²SCAN, but not in HSE06. Relaxing it in HSE06 in our DFT code led to another structure, with a move of 0.6 Å. All values here, HSE06's included, are at r²SCAN's structure.", "The perfect film here is a lower form of the cell, to which the search for this defect led, though the drawn atoms are the first form's."], "atoms": [{"line": "O 1s of atom 112", "is": "the most changed O within 4 Å", "neighbours_(and_how_many_O_each_metal_has)": "Ga at 1.83 Å (4 O), Ga at 1.87 Å (4 O), In at 2.16 Å (5 O)", "from_the_defect_Å": 2.41, "in_the_perfect_film": "Ga at 1.82 Å (4 O), Ga at 1.87 Å (5 O), In at 2.17 Å (6 O)", "moved_from_there_Å": 0.26, "initial-state_shift_in_r²SCAN_eV": 1.21, "of_which_the_change_from_the_perfect_film_eV": 0.86, "shift_with_the_hole_eV": {"r²SCAN": 1.37, "LAK": 1.4, "HSE06": 1.44}}, {"line": "In 3d of atom 7", "is": "the most changed metal within 4 Å", "neighbours": "O at 2.05, 2.09, 2.11, 2.13 and 2.16 Å; nearest metal Zn at 3.07 Å", "from_the_defect_Å": 2.3, "in_the_perfect_film": "O at 2.09, 2.11, 2.13, 2.15, 2.21 and 2.23 Å; nearest metal Zn at 3.05 Å", "moved_from_there_Å": 0.24, "initial-state_shift_in_r²SCAN_eV": 0.14, "of_which_the_change_from_the_perfect_film_eV": 0.6, "shift_with_the_hole_eV": {"r²SCAN": 0.19, "LAK": 0.19, "HSE06": 0.2}}], "other_atoms_within_4_Å": {"columns": "the atom (and its neighbours), its distance from the defect in Å, its initial-state shift in r²SCAN, and the change in that from the perfect film, in eV", "rows": ["O 99 (In3, was In3Ga) 2.08 0.29 0.36", "In 9 (5 O, was 6 O) 2.19 0.81 0.46", "O 133 (InGa2) 2.26 0.63 0.33", "Ga 44 (4 O, was 5 O) 2.32 0.56 0.58", "O 148 (In3Zn) 2.47 0.14 0.24", "O 105 (In2GaZn) 2.61 0.88 0.52", "In 10 (6 O) 2.69 0.12 -0.04", "O 117 (In3Ga2, was In3Ga) 2.82 0.58 0.14", "O 155 (In3) 2.83 -0.25 0.34", "O 93 (In2Ga) 3.25 0.19 0.00", "In 14 (5 O) 3.36 0.80 0.19", "O 79 (InGa2) 3.38 0.45 0.11", "Ga 28 (4 O) 3.54 0.20 0.07", "In 15 (6 O) 3.70 0.15 0.13", "In 21 (5 O) 3.73 0.43 0.11"]}, "initial-state_shifts_in_r²SCAN_of_the_cell's_95_O": {"mean_change_from_the_perfect_film_of_the_9_within_4_Å_eV": 0.32, "greatest_eV": {"here": 1.21, "at_the_same_sites_in_the_perfect_film": 0.83}, "number_over_+0.8_eV": {"here": 5, "at_the_same_sites_in_the_perfect_film": 1}}, "rough_addition_to_the_shifts_beside_the_defect_if_it_were_alone,_with_no_background_or_free_carriers,_as_a_point_charge_in_the_film's_calculated_static_permittivity_eV": 0.42, "mean_seconds_for_one_hole_on_16_vCPUs,_with_the_last_two_starting_from_r²SCAN's_orbitals": {"the start in PBEsol": 308, "r²SCAN": 426, "LAK": 500, "HSE06": 2666}, "run_times": ["r²SCAN ground state, with core levels and field gradients, in VASP, 2 runs (167 to 168 atoms): 632 to 654 s each on 16 vCPUs (AMD EPYC).", "single points with a core hole in r²SCAN, then LAK, then HSE06, in VASP, 2 runs (167 atoms): 3,526 to 4,276 s each on 16 vCPUs (AMD EPYC, Intel Xeon).", "LAK ground state, with core levels and field gradients, in VASP (167 atoms): 992 s on 16 vCPUs (AMD EPYC).", "HSE06 ground state, with core levels and field gradients, in VASP (167 atoms): 3,088 s on 16 vCPUs (AMD EPYC)."]}